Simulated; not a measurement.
{"molecule": "P2", "what": "The cross section and rate for the ionisation of diphosphorus by electrons, with its polarisability, in the gas", "formula": "P2", "smiles": "P#P", "about": "Each species is calculated as one molecule in vacuum, in its lowest form found. Molecules are chosen to fill series, and some have never been made.", "series": ["The ions of the elements' diatomic molecules, in the gas"], "method": {"structure": "The lowest form found of the neutral, a singlet, from starts that the learned potential OrbMol-v2 proposed. It was relaxed in ωB97X-D3(BJ), in PySCF.", "cross_section": "The binary-encounter-Bethe (BEB) model of Kim and Rudd (Phys. Rev. A 50, 3954), a formula with no fitted constant, on the binding and kinetic energies of Hartree–Fock orbitals from PySCF 2.15.1. Those are in def2-TZVP. The level with the largest share (96%) of the orbital that ωB97X-D3(BJ)'s ion lacks is moved to ωB97M-V's vertical ionisation energy, as is any that lies above that, and the others keep Hartree–Fock's energies, which are often too deep. The rates depend strongly on those levels, so they're rougher than the peak. It's the total over all the ions that a collision gives, but leaves out excitation followed by autoionisation. Orbitals of like energies are listed together. Atoms beyond Ne have that basis uncontracted, and SBKJC core potentials, after Huo and Kim (Chem. Phys. Lett. 319, 576). Ionisation from those cores is left out.", "on_G₀W₀'s_levels": "The same sum, on ωB97X-D3(BJ)'s orbitals in that basis, with their binding energies from PySCF's G₀W₀ (density-fitted, by analytic continuation), and with no level moved. Each estimates a band of the photoelectron spectrum, without spin–orbit coupling, though beyond about 20 eV a real band often breaks up into satellites. Levels that DFT puts deeper than 40 eV only keep DFT's energies, and are marked so. A level's make-up is Löwdin's, in the free atoms' orbitals.", "dipole_and_polarisability": "ωB97M-V without its VV10 term, in PySCF, with all electrons in x2c-TZVPPall and diffuse functions. The polarisability is the electronic part alone, from the dipole in small static fields."}, "checks_against_measurements": ["On 13 measured peak cross sections of main-group molecules (etchants, CO2 and halides of Si, Ga, Ge and Sn), BEB on Hartree–Fock's levels is off by a mean of 1.54 Å² (20.6%), and it misses the limits that were set beforehand (20% in values, 50% in their differences, and 85% of those with the right sign). Its mean signed error is -9.8%, and its largest is 3.71 Å². Its differences between related molecules are 38% off, and 10 of the 11 that are clearly not zero have the right sign. On those 13, BEB on G₀W₀'s levels is off by 22.7%, and misses the limits too. On 7 more (alcohols, oxides of nitrogen and C2H2), which are too few to judge, the two are off by 12.5% and 20.6%, or 16.1% and 19.5% with a rough value for SiMe4.", "The rates, and the cross sections away from the peak, aren't checked.", "On 240 measured photoelectron bands up to 20 eV, of 50 small closed-shell molecules with no metal (matched in order), G₀W₀ is off by a mean of 0.24 eV (1.6%) and at most 1.0 eV, which passes the limit of 3% that was set beforehand. On 58 measured first bands of closed shells, many with heavy atoms, G₀W₀ is off by a mean of 0.15 eV (1.3%) and at most 0.5 eV, which passes the limit of 3% that was set beforehand. Radicals' aren't checked.", "On 16 measured polarisabilities (of hydrides, halides, three metallocenes and OsO4), ωB97M-V is off by a mean of 0.31 Å³ (3.6%), which passes the limit of 6% that was set beforehand, as do its trends. Its mean signed error is -2.2%, and its largest is 0.93 Å³. Its differences between related molecules are 11% off, and 23 of the 23 that are clearly not zero have the right sign."], "vertical_ionisation_energy_eV": {"ωB97M-V": 10.38, "PBE0-D3(BJ)": 10.51, "r²SCAN-D4": 10.59, "B2GP-PLYP-D3(BJ)": 10.58, "CCSD(T)": 10.68}, "Hartree–Fock_orbitals_[binding_eV,kinetic_eV,electrons]": [[10.2, 13.2, 4, "moved to the ionisation energy"], [11.0, 16.9, 2], [16.4, 11.8, 2], [24.7, 9.9, 2]], "BEB_cross_section_Å²": {"12 eV": 0.742, "15 eV": 2.21, "20 eV": 4.15, "30 eV": 6.31, "50 eV": 7.45, "70 eV": 7.3, "100 eV": 6.64, "200 eV": 4.78, "500 eV": 2.6, "1000 eV": 1.53}, "its_peak": {"eV": 54, "Å²": 7.46}, "BEB_rate_coefficient_for_Maxwellian_electrons_m³_per_s": {"kT = 2 eV": {"value": 3.5e-16, "with_the_methods'_highest_and_lowest_ionisation_energies": [3e-16, 3.5e-16]}, "kT = 3 eV": {"value": 2.6e-15, "with_the_methods'_highest_and_lowest_ionisation_energies": [2.4e-15, 2.6e-15]}, "kT = 5 eV": {"value": 1.5e-14, "with_the_methods'_highest_and_lowest_ionisation_energies": [1.4e-14, 1.5e-14]}, "kT = 10 eV": {"value": 6.7e-14, "with_the_methods'_highest_and_lowest_ionisation_energies": [6.3e-14, 6.7e-14]}}, "on_G₀W₀'s_levels": {"G₀W₀_levels_[binding_eV,kinetic_eV,electrons,make-up]": [[10.5, 13.6, 4, "97% P 3p"], [10.8, 17.1, 2, "79% P 3p"], [15.3, 12.0, 2, "69% P 3s, 30% P 3p"], [21.2, 9.8, 2, "83% P 3s"]], "BEB_cross_section_Å²": {"12 eV": 0.733, "15 eV": 2.19, "20 eV": 4.23, "30 eV": 6.56, "50 eV": 7.73, "70 eV": 7.57, "100 eV": 6.88, "200 eV": 4.94, "500 eV": 2.69, "1000 eV": 1.58}, "its_peak": {"eV": 54, "Å²": 7.75}, "BEB_rate_coefficient_for_Maxwellian_electrons_m³_per_s": {"kT = 2 eV": 3.4e-16, "kT = 3 eV": 2.7e-15, "kT = 5 eV": 1.5e-14, "kT = 10 eV": 6.9e-14}, "agreement": "Its first level, at 10.47 eV, is 1% above ωB97M-V's vertical ionisation energy without its spin–orbit shift. Its peak is 4% above that on Hartree–Fock's levels, and its rate at kT = 3 eV is within 1% of theirs."}, "in_ωB97M-V": {"dipole_moment_D": 0.0, "mean_polarisability_Å³": 7.43}, "atoms_in_ωB97X-D3(BJ)_Å": "P 0.000 0.000 0.000; P -1.850 -0.225 0.055", "run_times": ["ωB97X-D3(BJ) relaxations of a neutral species, with its vibrations, and its single points in four functionals and with spin–orbit coupling, and its ions at that structure, its Hartree–Fock orbitals and its dipole in small fields, in PySCF (2 atoms): 62 s on 4 vCPUs (AMD EPYC).", "ωB97X-D3(BJ) single points of a neutral and its cation, with the neutral's Hartree–Fock orbitals and G0W0 levels, in PySCF (2 atoms): 12 s on 4 vCPUs (AMD EPYC)."]}